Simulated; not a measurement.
{"series": "A free film of monoclinic (P2₁/c) HfO2 with (111) faces, 5 layers of cations thick, at its crystal's own lattice, with n × (NH3 taken up) on each face of the cell", "what_changes": "the number n", "about": "These values are gathered from the members' own records, and the series may have further members that aren't given here. A pair of members is compared in the methods that have both. The methods disagree on it if two put it in opposite orders, each by more than any stated margin, and it's otherwise too close to tell if one is within that margin. Signs are counted likewise. A percentage is null where the mean size is within the margin. Agreement between methods doesn't show that they're right.", "quantities": [{"quantity": "the mean surface energy of its two faces, against free NH3 at 0 K, in J/m²", "methods_and_checks": ["Single points, in VASP unless another code is named, on r²SCAN+rVV10 structures that the learned potential PET-MAD searched, at 0 K with static nuclei. One-shot HSE06 is HSE06's energy and levels on r²SCAN+rVV10's orbitals, without self-consistency. r²SCAN+rVV10's adsorption energies of water, with no vibrations, against 10 heats measured on oxides' powders: 39% off on average (our mark is 25%), and 10 are too large in size; the changes between them are 59% off (mark 50%), and 26 of 33 go the right way. This missed our marks. r²SCAN+rVV10's adsorption energies of water and ammonia, with no vibrations, against 6 from thermal desorption off single faces of TiO2 and MgO: 24% off on average (our mark is 25%), and 5 are too large in size; the changes between them are 40% off (mark 50%), and 6 of 6 go the right way. This met our marks. r²SCAN+rVV10's surface energies with water, against 7 measured on powders: 62% off on average (our mark is 25%), and 0 are too large in size; the changes between them are 92% off (mark 50%), and 13 of 17 go the right way. This missed our marks. A search with twice the effort, from another seed, found a lower form, by over 0.02 J/m², in 3 of 34 films with an ending or moved ions that keep their phase. The largest gain was 0.09 J/m², or 8% of their mean surface energy. The records give the forms so found, but a film with no such start may have missed as much."], "members": [{"member": "n = 1", "r²SCAN+rVV10": 1.173, "r²SCAN": 0.985, "PBEsol": 0.895, "LDA": 1.016, "one-shot HSE06": 0.904}, {"member": "n = 3", "r²SCAN+rVV10": 0.519, "r²SCAN": 0.454, "PBEsol": 0.344, "LDA": 0.201, "one-shot HSE06": 0.494}], "agreement": {"margin": 0.02, "all methods": {"on_each_member's_sign": {"agree": 2, "disagree": 0}, "on_each_pair's_order": {"agree": 1, "disagree": 0}}, "r²SCAN against r²SCAN+rVV10": {"on_each_member's_sign": {"agree": 2, "disagree": 0}, "on_each_pair's_order": {"agree": 1, "disagree": 0}, "mean_difference": -0.127, "mean_absolute_difference_as_percent_of_the_mean_size": 15.0, "mean_absolute_difference_in_changes_between_members_as_percent_of_their_mean_size": 18.8}, "PBEsol against r²SCAN+rVV10": {"on_each_member's_sign": {"agree": 2, "disagree": 0}, "on_each_pair's_order": {"agree": 1, "disagree": 0}, "mean_difference": -0.227, "mean_absolute_difference_as_percent_of_the_mean_size": 26.8, "mean_absolute_difference_in_changes_between_members_as_percent_of_their_mean_size": 15.7}, "LDA against r²SCAN+rVV10": {"on_each_member's_sign": {"agree": 2, "disagree": 0}, "on_each_pair's_order": {"agree": 1, "disagree": 0}, "mean_difference": -0.238, "mean_absolute_difference_as_percent_of_the_mean_size": 28.1, "mean_absolute_difference_in_changes_between_members_as_percent_of_their_mean_size": 24.6}, "one-shot HSE06 against r²SCAN+rVV10": {"on_each_member's_sign": {"agree": 2, "disagree": 0}, "on_each_pair's_order": {"agree": 1, "disagree": 0}, "mean_difference": -0.147, "mean_absolute_difference_as_percent_of_the_mean_size": 17.4, "mean_absolute_difference_in_changes_between_members_as_percent_of_their_mean_size": 37.3}}}, {"quantity": "the film's energy over the compound's usual crystal, against free NH3 at 0 K, in meV per cation", "methods_and_checks": ["Single points, in VASP unless another code is named, on r²SCAN+rVV10 structures that the learned potential PET-MAD searched, at 0 K with static nuclei. One-shot HSE06 is HSE06's energy and levels on r²SCAN+rVV10's orbitals, without self-consistency. r²SCAN+rVV10's adsorption energies of water, with no vibrations, against 10 heats measured on oxides' powders: 39% off on average (our mark is 25%), and 10 are too large in size; the changes between them are 59% off (mark 50%), and 26 of 33 go the right way. This missed our marks. r²SCAN+rVV10's adsorption energies of water and ammonia, with no vibrations, against 6 from thermal desorption off single faces of TiO2 and MgO: 24% off on average (our mark is 25%), and 5 are too large in size; the changes between them are 40% off (mark 50%), and 6 of 6 go the right way. This met our marks. r²SCAN+rVV10's surface energies with water, against 7 measured on powders: 62% off on average (our mark is 25%), and 0 are too large in size; the changes between them are 92% off (mark 50%), and 13 of 17 go the right way. This missed our marks. A search with twice the effort, from another seed, found a lower form, by over 0.02 J/m², in 3 of 34 films with an ending or moved ions that keep their phase. The largest gain was 0.09 J/m², or 8% of their mean surface energy. The records give the forms so found, but a film with no such start may have missed as much."], "members": [{"member": "n = 1", "r²SCAN+rVV10": 355.9, "r²SCAN": 298.7, "PBEsol": 271.6, "LDA": 308.2, "one-shot HSE06": 274.1}, {"member": "n = 3", "r²SCAN+rVV10": 157.3, "r²SCAN": 137.6, "PBEsol": 104.4, "LDA": 60.9, "one-shot HSE06": 149.9}], "agreement": {"margin": 3.0, "all methods": {"on_each_member's_sign": {"agree": 2, "disagree": 0}, "on_each_pair's_order": {"agree": 1, "disagree": 0}}, "r²SCAN against r²SCAN+rVV10": {"on_each_member's_sign": {"agree": 2, "disagree": 0}, "on_each_pair's_order": {"agree": 1, "disagree": 0}, "mean_difference": -38.5, "mean_absolute_difference_as_percent_of_the_mean_size": 15.0, "mean_absolute_difference_in_changes_between_members_as_percent_of_their_mean_size": 18.9}, "PBEsol against r²SCAN+rVV10": {"on_each_member's_sign": {"agree": 2, "disagree": 0}, "on_each_pair's_order": {"agree": 1, "disagree": 0}, "mean_difference": -68.6, "mean_absolute_difference_as_percent_of_the_mean_size": 26.7, "mean_absolute_difference_in_changes_between_members_as_percent_of_their_mean_size": 15.8}, "LDA against r²SCAN+rVV10": {"on_each_member's_sign": {"agree": 2, "disagree": 0}, "on_each_pair's_order": {"agree": 1, "disagree": 0}, "mean_difference": -72.0, "mean_absolute_difference_as_percent_of_the_mean_size": 28.1, "mean_absolute_difference_in_changes_between_members_as_percent_of_their_mean_size": 24.5}, "one-shot HSE06 against r²SCAN+rVV10": {"on_each_member's_sign": {"agree": 2, "disagree": 0}, "on_each_pair's_order": {"agree": 1, "disagree": 0}, "mean_difference": -44.6, "mean_absolute_difference_as_percent_of_the_mean_size": 17.4, "mean_absolute_difference_in_changes_between_members_as_percent_of_their_mean_size": 37.5}}}, {"quantity": "the film's gap, in eV", "methods_and_checks": ["Single points, in VASP unless another code is named, on r²SCAN+rVV10 structures that the learned potential PET-MAD searched, at 0 K with static nuclei. One-shot HSE06 is HSE06's energy and levels on r²SCAN+rVV10's orbitals, without self-consistency. The crystals' ionisation energies in HSE06, one-shot or self-consistent, against 9 from photoemission on oxides and GaN: 7% off on average (our mark is 10%), and 3 are too large in size; the changes between them are 71% off (mark 50%), and 24 of 27 go the right way. This missed our marks. A search with twice the effort, from another seed, found a lower form, by over 0.02 J/m², in 3 of 34 films with an ending or moved ions that keep their phase. The largest gain was 0.09 J/m², or 8% of their mean surface energy. The records give the forms so found, but a film with no such start may have missed as much. With hydrogen on the faces, the levels depend on which of several nearly tied arrangements is lowest. In 33 of our first 94 watered films with several forms, those within 0.1 eV of each other differed by over 0.5 eV in the vacuum's step, and by up to 1.9 eV, or 30% of an ionisation energy. One-shot gaps are wider than self-consistent ones by 10% in TiO2, 32% in CeO2, and within 5% of them in our other compounds that had both."], "members": [{"member": "n = 1", "r²SCAN+rVV10": 4.65, "one-shot HSE06": 5.86}, {"member": "n = 3", "r²SCAN+rVV10": 3.81, "one-shot HSE06": 4.5}], "agreement": {"margin": 0.05, "one-shot HSE06 against r²SCAN+rVV10": {"on_each_member's_sign": {"agree": 2, "disagree": 0}, "on_each_pair's_order": {"agree": 1, "disagree": 0}, "mean_difference": 0.95, "mean_absolute_difference_as_percent_of_the_mean_size": 22.5, "mean_absolute_difference_in_changes_between_members_as_percent_of_their_mean_size": 61.9}}}, {"quantity": "the crystal's ionisation energy through the film's faces, as their mean, in eV", "methods_and_checks": ["Single points, in VASP unless another code is named, on r²SCAN+rVV10 structures that the learned potential PET-MAD searched, at 0 K with static nuclei. One-shot HSE06 is HSE06's energy and levels on r²SCAN+rVV10's orbitals, without self-consistency. The crystals' ionisation energies in HSE06, one-shot or self-consistent, against 9 from photoemission on oxides and GaN: 7% off on average (our mark is 10%), and 3 are too large in size; the changes between them are 71% off (mark 50%), and 24 of 27 go the right way. This missed our marks. A search with twice the effort, from another seed, found a lower form, by over 0.02 J/m², in 3 of 34 films with an ending or moved ions that keep their phase. The largest gain was 0.09 J/m², or 8% of their mean surface energy. The records give the forms so found, but a film with no such start may have missed as much. With hydrogen on the faces, the levels depend on which of several nearly tied arrangements is lowest. In 33 of our first 94 watered films with several forms, those within 0.1 eV of each other differed by over 0.5 eV in the vacuum's step, and by up to 1.9 eV, or 30% of an ionisation energy. One-shot gaps are wider than self-consistent ones by 10% in TiO2, 32% in CeO2, and within 5% of them in our other compounds that had both."], "members": [{"member": "n = 1", "r²SCAN+rVV10": 6.14, "one-shot HSE06": 6.87}, {"member": "n = 3", "r²SCAN+rVV10": 4.48, "one-shot HSE06": 5.21}], "agreement": {"margin": 0.05, "one-shot HSE06 against r²SCAN+rVV10": {"on_each_member's_sign": {"agree": 2, "disagree": 0}, "on_each_pair's_order": {"agree": 1, "disagree": 0}, "mean_difference": 0.73, "mean_absolute_difference_as_percent_of_the_mean_size": 13.7, "mean_absolute_difference_in_changes_between_members_as_percent_of_their_mean_size": 0.0}}}, {"quantity": "the energy of the change from the bare film, against free NH3 at 0 K, in eV for each (NH3 taken up)", "methods_and_checks": ["Single points, in VASP unless another code is named, on r²SCAN+rVV10 structures that the learned potential PET-MAD searched, at 0 K with static nuclei. One-shot HSE06 is HSE06's energy and levels on r²SCAN+rVV10's orbitals, without self-consistency. r²SCAN+rVV10's adsorption energies of water, with no vibrations, against 10 heats measured on oxides' powders: 39% off on average (our mark is 25%), and 10 are too large in size; the changes between them are 59% off (mark 50%), and 26 of 33 go the right way. This missed our marks. r²SCAN+rVV10's adsorption energies of water and ammonia, with no vibrations, against 6 from thermal desorption off single faces of TiO2 and MgO: 24% off on average (our mark is 25%), and 5 are too large in size; the changes between them are 40% off (mark 50%), and 6 of 6 go the right way. This met our marks. r²SCAN+rVV10's surface energies with water, against 7 measured on powders: 62% off on average (our mark is 25%), and 0 are too large in size; the changes between them are 92% off (mark 50%), and 13 of 17 go the right way. This missed our marks. A search with twice the effort, from another seed, found a lower form, by over 0.02 J/m², in 3 of 34 films with an ending or moved ions that keep their phase. The largest gain was 0.09 J/m², or 8% of their mean surface energy. The records give the forms so found, but a film with no such start may have missed as much."], "members": [{"member": "n = 1", "r²SCAN+rVV10": -1.688, "r²SCAN": -1.523, "PBEsol": -1.534, "LDA": -1.904, "one-shot HSE06": -1.356}, {"member": "n = 3", "r²SCAN+rVV10": -1.225, "r²SCAN": -1.045, "PBEsol": -1.069, "LDA": -1.459, "one-shot HSE06": -0.866}], "agreement": {"margin": 0.03, "all methods": {"on_each_member's_sign": {"agree": 2, "disagree": 0}, "on_each_pair's_order": {"agree": 1, "disagree": 0}}, "r²SCAN against r²SCAN+rVV10": {"on_each_member's_sign": {"agree": 2, "disagree": 0}, "on_each_pair's_order": {"agree": 1, "disagree": 0}, "mean_difference": 0.173, "mean_absolute_difference_as_percent_of_the_mean_size": 11.8, "mean_absolute_difference_in_changes_between_members_as_percent_of_their_mean_size": 3.2}, "PBEsol against r²SCAN+rVV10": {"on_each_member's_sign": {"agree": 2, "disagree": 0}, "on_each_pair's_order": {"agree": 1, "disagree": 0}, "mean_difference": 0.155, "mean_absolute_difference_as_percent_of_the_mean_size": 10.6, "mean_absolute_difference_in_changes_between_members_as_percent_of_their_mean_size": 0.4}, "LDA against r²SCAN+rVV10": {"on_each_member's_sign": {"agree": 2, "disagree": 0}, "on_each_pair's_order": {"agree": 1, "disagree": 0}, "mean_difference": -0.225, "mean_absolute_difference_as_percent_of_the_mean_size": 15.4, "mean_absolute_difference_in_changes_between_members_as_percent_of_their_mean_size": 3.9}, "one-shot HSE06 against r²SCAN+rVV10": {"on_each_member's_sign": {"agree": 2, "disagree": 0}, "on_each_pair's_order": {"agree": 1, "disagree": 0}, "mean_difference": 0.345, "mean_absolute_difference_as_percent_of_the_mean_size": 23.7, "mean_absolute_difference_in_changes_between_members_as_percent_of_their_mean_size": 5.8}}}, {"quantity": "the mean surface stress, in N/m", "methods_and_checks": ["Single points, in VASP unless another code is named, on r²SCAN+rVV10 structures that the learned potential PET-MAD searched, at 0 K with static nuclei. One-shot HSE06 is HSE06's energy and levels on r²SCAN+rVV10's orbitals, without self-consistency. It hasn't been checked against measurements. A search with twice the effort, from another seed, found a lower form, by over 0.02 J/m², in 3 of 34 films with an ending or moved ions that keep their phase. The largest gain was 0.09 J/m², or 8% of their mean surface energy. The records give the forms so found, but a film with no such start may have missed as much."], "members": [{"member": "n = 1", "r²SCAN+rVV10": 3.18}, {"member": "n = 3", "r²SCAN+rVV10": 1.43}]}]}